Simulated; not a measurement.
{"formula": "Rb3BaZn2F9", "space_group": "P-3m1", "property": "electric field gradients and quadrupole couplings", "method": {"name": "r²SCAN", "program": "dft", "known_error": "In our tests on 74 crystals, 83 quadrupole couplings of various elements lay typically 10% from the measured ones, and within 25% four times in five, though small ones can be far off."}, "notes": ["The gradients are for atoms at rest. Vzz is the tensor's principal value of largest size. A coupling is the size of eQVzz/h, for the isotope's tabulated quadrupole moment Q (Stone, IAEA, INDC(NDS)-0833, 2021). A site's number counts its element's sites in the structure's order.", "The remaining notes are on the crystal's structure and ground state.", "The gap of a halide in r²SCAN is typically 25 to 35% too narrow, by our tests."], "values": {"sites": {"Rb1": {"Vzz_1e21_V_per_m2": 0.33, "asymmetry": 0.0, "isotope": "87Rb", "quadrupole_coupling_size_MHz": 1.07, "highest_NQR_line_MHz": 0.536}, "Rb2": {"Vzz_1e21_V_per_m2": 3.22, "asymmetry": 0.0, "isotope": "87Rb", "quadrupole_coupling_size_MHz": 10.4, "highest_NQR_line_MHz": 5.19}, "Ba": {"Vzz_1e21_V_per_m2": -20.8, "asymmetry": 0.0, "isotope": "137Ba", "quadrupole_coupling_size_MHz": 119, "highest_NQR_line_MHz": 59.4}, "Zn": {"Vzz_1e21_V_per_m2": 0.52, "asymmetry": 0.0, "Vzz_axis": "along c", "isotope": "67Zn", "quadrupole_coupling_size_MHz": 1.52, "highest_NQR_line_MHz": 0.457}, "F1": {"Vzz_1e21_V_per_m2": 9.18, "asymmetry": 0.03}, "F2": {"Vzz_1e21_V_per_m2": 4.74, "asymmetry": 0.14}}}, "structure": {"cell": {"a": 6.026, "c": 8.152}, "sites": [["Rb", "1a", 0, 0, 0], ["Rb", "2d", "1/3", "2/3", 0.2732], ["Ba", "1b", 0, 0, 0.5], ["Zn", "2d", "1/3", "2/3", 0.8532], ["F", "3e", 0.5, 0, 0], ["F", "6i", 0.1768, 0.8232, 0.7119]], "relaxed_in": "r²SCAN", "starting_structure": "a calculated one from the Alexandria database"}, "ground_state": {"method": "r²SCAN", "program": "dft", "energy_above_hull_meV_per_atom": 60, "magnetic_order": "none"}, "run_times": {"this_property": ["r²SCAN single point with electric field gradients (15 atoms, 144 k-points): 9 s on 4 vCPUs (Intel Xeon)."]}}